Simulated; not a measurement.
{"formula": "BaZn2(PO4)2", "space_group": "P2_1/c", "property": "point defect", "of": {"defect": "interstitial Zn"}, "method": {"name": "r²SCAN supercell at one k-point, searched from several starting structures in PBEsol, relaxed in VASP, given its energies by single points in our DFT code, corrected for its size, and set against HSE06's band edges", "program": "VASP 6.6.1 for the supercells' structures, with our DFT code for their energies, our DFT code for the band edges and the permittivity, and pydefect 0.10.1 for the correction", "known_error": "This sort of defect wasn't checked systematically, but donors' levels deeper than 0.1 eV were 0.4 eV from measured ones on average, and anion vacancies' 0.6 eV; formation energies were 0.5 eV off for Schottky and Frenkel pairs, nearly all in halides, and a like calculation of neutral oxygen vacancies was 0.8 eV off. All those tests but the oxygen vacancies' had VASP's energies for the supercells, and not our DFT code's. The cells weren't relaxed again in our DFT code, which would usually change the energies only slightly. A capture's relaxation and emission peak are more sensitive to that."}, "notes": ["Charges from +2 to 0 were calculated, in a supercell of 104 atoms whose images lie 12.4 Å apart. There, at one mean-value k-point, away from Γ, VASP relaxed seven defect structures with PBEsol, and then, with r²SCAN, the best at each charge that the defect held. A relaxation stops, often at its first step in the second functional, once it is predicted to gain under 4 meV more in the first or 8 meV in the second, and that gain is counted. One that runs out of steps may have up to 50 meV left. The size correction (after Kumagai and Oba) uses a static permittivity of 6.7 to 7.2 by axis.", "The remaining notes are on the crystal's structure and ground state.", "The gap in r²SCAN is typically 20 to 30% too narrow, by our tests."], "caution": "Some of these results are doubtful; see the notes after them.", "values": {"host_band_gap_eV": 6.11, "stable_charges": [2, 0], "further_charges_may_be_stable": true, "transition_levels": [{"charges": "+2/0", "above_valence_band_eV": 3.46, "below_conduction_band_eV": 2.66}], "formation_energy_with_fermi_level_at_valence_band_top_eV": {"+2": -4.81, "+1": -1.24, "0": 2.1}, "formation_energy_with_fermi_level_in_mid_gap_eV": 1.3, "growth_for_these_energies": {"favours_the_defect": "most", "chemical_potentials_from_elements_at_0_K_eV": {"Zn": 0.0}, "in_equilibrium_with": ["elemental Zn"]}, "opposite_growth": {"chemical_potentials_from_elements_at_0_K_eV": {"Zn": -2.63}, "in_equilibrium_with": ["O₂ gas at 1000 K and 1 bar", "solid BaZnP₂O₇ from the Materials Project"], "adds_to_formation_energy_eV": 2.63}, "capture_of_a_carrier": {"charge_before": 0, "captures": "hole", "zero_phonon_line_eV": 3.34, "relaxation_energy_eV": 1.58, "mean_phonon_energy_meV": 41, "huang_rhys_factor": 38.7, "classical_barrier_to_nonradiative_capture_eV": 0.49, "emission_peak_if_radiative_eV": 1.76, "emission_width_at_300_K_eV": 0.74}}, "structure": {"cell": {"a": 8.594, "b": 9.773, "c": 9.141, "beta": 91.41}, "sites": [["Ba", "4e", 0.2466, 0.0843, 0.1041], ["Zn", "4e", 0.085, 0.6814, 0.0586], ["Zn", "4e", 0.4271, 0.0745, 0.7102], ["P", "4e", 0.0578, 0.0888, 0.742], ["P", "4e", 0.4528, 0.7029, 0.0734], ["O", "4e", 0.0058, 0.0513, 0.3076], ["O", "4e", 0.045, 0.6328, 0.6294], ["O", "4e", 0.0521, 0.1921, 0.6159], ["O", "4e", 0.226, 0.0799, 0.8042], ["O", "4e", 0.297, 0.6528, 0.0096], ["O", "4e", 0.4216, 0.1933, 0.5443], ["O", "4e", 0.4446, 0.6462, 0.6237], ["O", "4e", 0.4947, 0.1111, 0.2962]], "relaxed_in": "r²SCAN", "starting_structure": "a measured one from the Crystallography Open Database"}, "ground_state": {"method": "r²SCAN", "program": "our DFT code", "energy_above_hull_meV_per_atom": 0, "magnetic_order": "none"}, "notes_on_the_results": {"notes": ["Aligned by the mean electrostatic potential, HSE06's valence-band top lies 0.90 eV below r²SCAN's, and its conduction-band bottom 0.41 eV above r²SCAN's, whose gap is 4.81 eV with the supercell's settings. Unless it is said below, a deep level stays put while those edges move, so its depth changes by that edge's shift.", "The formation energies and levels are from single points in our DFT code with r²SCAN, at the same k-point, on the structures that VASP relaxed: the perfect cell's and the defect's at charges of +2, +1 and 0. The elements' energies are our DFT code's too, as the chemical potentials are. The structures, the spins, the orbitals that decide which states count and the relaxation that follows a capture are VASP's. So are r²SCAN's own gap and band edges above, and the energy by which the perfect crystal traps a carrier, which therefore compares only roughly with the energies here.", "The level (+2/0) takes more than one electron at once (negative U), and there the charge +1 lies 0.12 eV higher.", "At a charge of +2, it has 3 O at 1.92 to 2.02 Å. At a charge of 0, it has 9 O at 2.59 to 3.15 Å, 2 Zn at 2.76 to 2.81 Å and 2 P at 3.09 Å.", "At a charge of 0 the defect can capture a hole from the valence-band top, which frees 3.34 eV. The atoms then move, by 6.1 amu^½ Å in mass-weighted distance, and give 1.58 eV to phonons, so the emission peaks at 1.76 eV. Of that relaxation, 0.42 eV is the correction for the cell's size, mostly for the ions' polarisation beyond it. The motion and its forces are only those within the cell. By the forces that set off that motion, the phonons' mean energy is 41 meV, and so the Huang–Rhys factor is 39. That makes the band 0.60 eV wide at half its height in the cold, and 0.74 eV at 300 K. The two states' parabolas cross 0.49 eV up, which is the classical barrier to capture without light. Any error in HSE06's gap passes into these energies. This capture is at the level (+1/0), 3.34 eV above the valence-band top and 2.78 eV below the conduction-band bottom. That isn't among the levels above, since the state at a charge of +1 misses being stable by 0.12 eV where it comes nearest. In that state, with one unpaired electron and 53% of the atoms' spin on one Zn, it has 3 O at 2.09 to 2.38 Å. Stiff modes rule the phonons' mean energy, so the Huang–Rhys factor is a lower bound. The hole is taken from its band's edge, though by this method it first traps itself in this crystal, by 0.96 eV, which would lower the zero-phonon line by as much. In our tests in GaN, this method's emission peaks were 0.15 to 0.9 eV too low.", "No run was made at a negative charge, since the search stops where PBEsol shows no level of the defect's own for more electrons, so such a state isn't ruled out.", "O₂ is taken as no richer than at 1000 K and 1 bar, and all else is at 0 K. With the Fermi level less than 2.40 eV above the valence-band top its energy is below zero, so it would form until it had pushed the Fermi level back.", "Each charge's spin was chosen at a k-point that splits degenerate levels, and in PBEsol unless another came close there, so a higher one may be the true one. Only its likeliest places were calculated, so a lower one may have been missed. Only the nearest neighbours are listed, so longer bonds may be left out. HSE06 often makes so wide a gap too narrow, by a few tenths of an eV or, in the widest, by over 2 eV, so levels may lie further from one edge or both than is given, and one just inside the true gap may be missed. The edges' error also passes into the formation energies of charged states, and of those with a shallow or localised carrier."]}, "run_times": {"this_property": ["Our DFT code, r²SCAN single point (52 atoms, 16 k-points): 14 s on 16 vCPUs (AMD EPYC).", "Our DFT code, r²SCAN single point, 4 runs (1 k-point): from 99 s (105 atoms) to 5.3 min (105 atoms, spin-polarised, charged cell) on 4 vCPUs (Intel Xeon), summing to 10 min.", "Our DFT code, HSE06 single point (52 atoms, 8 k-points): 2.9 min on 32 vCPUs (AMD EPYC).", "Our DFT code, r²SCAN single point with band energies (52 atoms, 36 k-points, bands at 4 k-points): 22 s on 16 vCPUs (AMD EPYC).", "Our DFT code, r²SCAN DFPT Γ-point phonons, permittivity and Born charges with their ground state (52 atoms, 16 k-points, further k-points of its own for the field's response): 4.6 min on 16 vCPUs (AMD EPYC).", "pydefect, finite-size charge corrections, 9 runs: 2 to 3 s each on 4 vCPUs (AMD EPYC), summing to 21 s.", "Its runs, timed or not, include those on the perfect crystal, and any on an element, but not those behind its hull of competing phases."]}}